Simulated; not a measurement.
{"formula": "Nb3V8Sn", "space_group": "P3m1", "property": "Mössbauer parameters", "of": {"nucleus": "119Sn"}, "method": {"name": "r²SCAN", "program": "dft", "known_error": "In our tests its isomer shifts missed 27 measured ones by 0.12 mm/s on average, and its splittings were typically a quarter off, and too large for tin(II)."}, "notes": ["The parameters are for atoms at rest. Velocities are for the γ ray of 23.87 keV. The splitting has the sign of eQVzz, for the excited level's tabulated quadrupole moment Q of −132 mb (Stone, IAEA, INDC(NDS)-0833, 2021).", "The isomer shift is against CaSnO₃ or SnO₂, from the density at the nucleus by a straight line that is fitted to the measured shifts of 27 sites. How well it ranks similar crystals hasn't been tested.", "Spin–orbit coupling is left out, which can move the gradients at and beside Sn. In our tests it moved some heavy elements' by next to nothing, and Bi's in Bi₂Se₃ by over half."], "structure": {"cell": {"a": 5.034, "c": 8.303}, "sites": [["Nb", "1a", 0, 0, 0], ["Nb", "1a", 0, 0, 0.3697], ["Nb", "1b", "1/3", "2/3", 0.4909], ["V", "1c", "2/3", "1/3", 0.4343], ["V", "1c", "2/3", "1/3", 0.9391], ["V", "3d", 0.4988, 0.5012, 0.1856], ["V", "3d", 0.8361, 0.1639, 0.6769], ["Sn", "1b", "1/3", "2/3", 0.8683]], "relaxed_in": "r²SCAN", "starting_structure": "a calculated one from the Alexandria database"}, "values": {"sites": {"Sn": {"isomer_shift_mm_per_s": 1.24, "quadrupole_splitting_mm_per_s": -0.09, "Vzz_1e21_V_per_m2": 1.12, "asymmetry": 0, "Vzz_axis": "along c (towards a neighbouring Nb)"}}}, "ground_state": {"method": "r²SCAN", "program": "dft", "energy_above_hull_meV_per_atom": 53, "magnetic_order": "none"}, "notes_on_the_results": {"notes": ["By Löwdin's projections, Sn's valence shell holds 1.30 s and 3.23 p electrons, of which the p orbital along the axis of Vzz holds 1.06 electrons, and the two across it 1.09 each on average. These counts move charge from anions to cations, so they compare only between sites with like neighbours, and to about 0.03 electron. In our tests an imbalance of under 0.2 electron followed the gradient poorly. In a few test crystals an s electron was worth about +3.6 mm/s of shift, and a p electron −0.4."]}, "run_times": {"this_property": ["r²SCAN single point with electric field gradients (12 atoms, 1,352 k-points): 38 s on 16 vCPUs (AMD EPYC).", "r²SCAN single point with electric field gradients (12 atoms, 576 k-points): 38 s on 4 vCPUs (AMD EPYC).", "r²SCAN single point (12 atoms, 576 k-points): 48 s on 4 vCPUs (AMD EPYC).", "Together these used 16 vCPU-minutes."]}}